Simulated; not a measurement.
{"film": "amorphous In–Zn oxide (In:Zn = 2:1)", "defect": "one added H", "method": "Plane-wave PAW DFT in VASP 6.6.1, with the potentials In_d, Ga_d_GW, Zn, O and H, at 450 eV, in a periodic amorphous cell of about 72 metal atoms, made self-consistent at the one k-point (¼, ¼, ¼). Each run begins with a rough one in PBEsol, which in a charged cell gives a BRMIX warning, as it starts from neutral atoms. Every run is a single point at a structure that r²SCAN relaxed in our DFT code, in a cell that a learned potential had quenched. A defect's structure is a minimum from a search about one site. It needn't be the lowest there, nor its charge the stable one. The cell has one defect for about 100 O, and a uniform background cancels any charge. Its O are matched to the perfect film's by the least movement, which also names any vacant site, and a distance from the defect is from the nearest of that site and its H. r²SCAN and LAK are meta-GGAs, and HSE06 is a screened hybrid. A shift is a core electron's binding energy, as XPS sees it, less its element's mean in the perfect cell. An initial-state shift has no hole, and is that of the depth of r²SCAN's 1s level, for the metals too. A shift with the hole comes from the cost in total energy of taking an electron from one atom's O 1s, In 3d, Ga 2p or Zn 2p shell and out of the cell, while the valence electrons relax, without spin, and the atoms and the other core electrons are held. That cost less the 1s level's depth is set against its mean over eight O, or two atoms of that metal, drawn at random from the perfect cell, and the difference is added to the initial-state shift. A defect's cell is aligned with the perfect one on the levels of the half of the atoms that lie furthest from the defect. The atoms described are any hydroxyl's O, the nearest metal to any H on metal and, where electrons are trapped, the nearby metal or pair of metals whose spheres gain most s electrons in r²SCAN. Beside an H, those must also match the metals that hold the electrons in our DFT code. If that leaves no O or no metal, the most changed one is added, which is that within 4 Å whose 1s level the defect moves most, up or down. In, Ga and Zn count as bonded to O within 2.65, 2.35 and 2.5 Å, and to H within 2.45, 2.2 and 2.25, and H to O within 1.3. Sites with no such form, which can be most of them, give no value. Two sites that lead to one form count once, and a quantity is over those that have it in all its methods.", "film's_making": "The film is modelled by 8 cubic, periodic and stoichiometric cells of 168 atoms, with no surface and no hydrogen of their own. A learned potential cooled each from a melt, at 30 K/ps from 1,900 to 700 K, at no pressure. Most compositions were cooled more slowly, but those like this one then tend to crystallise. r²SCAN relaxed the cells to zero pressure, though a cube keeps a shear stress of about 1 GPa, and aged them: it put a vacancy (neutral, and +2) or a proton at each O, or a hydride beside each metal atom, relaxed, undid that and relaxed again, and kept any form that was over 0.04 eV lower with no O–O or metal–metal bond. A wider search can still find lower ones. A sputtered or ALD film isn't made so, and its structure may differ.", "known_errors": "An initial-state shift can have the wrong sign beside a defect: in our first 450 or so defects, r²SCAN's hole added 0.4 to 1.0 eV at a hydroxyl, and took 0.3 to 1.0 eV from a metal with trapped electrons, 0.2 ± 0.1 from a hydride's metal and 0.1 ± 0.2 from an O beside a vacancy. Beside a charged defect that was alone, with no free carriers, the shifts would be roughly 0.2 eV higher for each positive charge and lower for each negative one, which can be 100% of them, and that isn't added. The few drawn atoms leave the zero of the shifts with a hole unsure by about 0.04 eV, or 8% of a shift of 0.5 eV. In five defects' cells, a cutoff of 600 eV or four k-points moved r²SCAN's shifts by at most 0.01 eV, or 2% of their mean size. Between gases, such shifts were within about 5% of those of PySCF with all electrons, though each metal had only two or three gases. No larger cell was tried, and no second code has repeated a film.", "lab_check": "Against hydroxyls' measured O 1s shifts in eight crystalline hydroxides and oxyhydroxides, r²SCAN's were 14% (0.16 eV) off on average, mostly too small, which passes our bar of 25%. LAK's and HSE06's were 12% off. In amorphous InGaZnO₄, ZnGa₂O₄ and ZnAl₂O₄, seven separations of O 1s from a metal's line, less the same in that metal's own oxide, were 92% (0.23 eV) off in r²SCAN, which misses that bar, though the sources themselves scatter by 0.1 to 0.3 eV. The shifts of metal–metal bonds in GaSe and InSe had the right sign and were 33% too small, but are too few for a test. No shift at a vacancy or a hydride was checked.", "summary_of": "XPS shifts", "density_g/cm³": 6.48, "cells": 8, "the In 3d shift of a metal with a share of the trapped electrons at charge −1 (with two electrons trapped on metals), with the hole, in eV": {"values": 49, "how_many_of_those_are_of_a_form_that": {"leaves a lasting rearrangement of the film": 29, "is of a sort that in HSE06 is almost never as stable as charge +1, except in Ga-rich films with no In": 49, "is shallow in r²SCAN, and may ionise in a larger cell": 40, "lies over another that a wider search found at its site": 12, "relaxes to another structure in HSE06": 6}, "mean": {"r²SCAN": -0.35, "LAK": -0.39, "HSE06": -0.42}, "standard_deviation": {"r²SCAN": 0.28, "LAK": 0.3, "HSE06": 0.33}, "least": {"r²SCAN": -1.08, "LAK": -1.15, "HSE06": -1.25}, "most": {"r²SCAN": 0.17, "LAK": 0.16, "HSE06": 0.14}, "mean_by_the_atom's_neighbours,_or_for_a_hydroxyl's_H_by_its_O's": {"3 O (10 values)": {"r²SCAN": -0.21, "LAK": -0.25, "HSE06": -0.25}, "4 O (32 values)": {"r²SCAN": -0.37, "LAK": -0.4}, "5 O (7 values)": {"r²SCAN": -0.46, "LAK": -0.51, "HSE06": -0.56}}}, "the In 3d shift of the most changed metal within 4 Å at charge +1, with the hole, in eV": {"values": 18, "how_many_of_those_are_of_a_form_that": {"leaves a lasting rearrangement of the film": 6, "lies over another that a wider search found at its site": 3}, "mean": {"r²SCAN": 0.08, "LAK": 0.08, "HSE06": 0.11}, "standard_deviation": {"r²SCAN": 0.21, "LAK": 0.23, "HSE06": 0.22}, "least": {"r²SCAN": -0.22, "LAK": -0.23, "HSE06": -0.24}, "most": {"r²SCAN": 0.61, "LAK": 0.64, "HSE06": 0.63}, "mean_by_the_atom's_neighbours,_or_for_a_hydroxyl's_H_by_its_O's": {"5 O (11 values)": {"r²SCAN": 0.15, "LAK": 0.14, "HSE06": 0.18}, "6 O (6 values)": {"r²SCAN": -0.02, "LAK": -0.01, "HSE06": -0.01}}}, "the In 3d shift of the nearest metal to an H on metal at charge −1, with the hole, in eV": {"values": 17, "how_many_of_those_are_of_a_form_that": {"is of a sort that usually isn't the lowest at this charge": 17, "relaxes to another structure in HSE06": 2, "leaves a lasting rearrangement of the film": 6}, "mean": {"r²SCAN": -0.08, "LAK": -0.09, "HSE06": -0.09}, "standard_deviation": {"r²SCAN": 0.17, "LAK": 0.18, "HSE06": 0.19}, "most": {"r²SCAN": 0.23, "LAK": 0.21, "HSE06": 0.28}, "mean_by_the_atom's_neighbours,_or_for_a_hydroxyl's_H_by_its_O's": {"4 O and 1 H (3 values)": {"r²SCAN": 0.0, "LAK": -0.02, "HSE06": 0.02}, "5 O and 1 H (14 values)": {"r²SCAN": -0.1, "LAK": -0.11, "HSE06": -0.11}}}, "the O 1s shift of a hydroxyl's O at charge +1, with the hole, in eV": {"values": 32, "how_many_of_those_are_of_a_form_that": {"leaves a lasting rearrangement of the film": 10, "lies over another that a wider search found at its site": 4, "relaxes to another structure in HSE06": 2}, "mean": {"r²SCAN": 1.52, "LAK": 1.67, "HSE06": 1.53}, "standard_deviation": {"r²SCAN": 0.33, "LAK": 0.34, "HSE06": 0.34}, "least": {"r²SCAN": 0.88, "LAK": 1.02, "HSE06": 0.89}, "most": {"r²SCAN": 2.26, "LAK": 2.41, "HSE06": 2.3}, "mean_by_the_atom's_neighbours,_or_for_a_hydroxyl's_H_by_its_O's": {"In2 (5 values)": {"LAK": 1.22, "HSE06": 1.08}, "In2Zn (10 values)": {"r²SCAN": 1.65, "LAK": 1.79, "HSE06": 1.67}, "In3 (10 values)": {"r²SCAN": 1.58, "LAK": 1.74, "HSE06": 1.6}, "InZn (3 values)": {"r²SCAN": 1.38, "LAK": 1.56, "HSE06": 1.37}, "InZn2 (4 values)": {"r²SCAN": 1.7, "LAK": 1.84, "HSE06": 1.7}}}, "the O 1s shift of a hydroxyl's O at charge −1 (with two electrons trapped on metals), with the hole, in eV": {"values": 33, "how_many_of_those_are_of_a_form_that": {"leaves a lasting rearrangement of the film": 18, "is of a sort that in HSE06 is almost never as stable as charge +1, except in Ga-rich films with no In": 33, "is shallow in r²SCAN, and may ionise in a larger cell": 28, "lies over another that a wider search found at its site": 8, "relaxes to another structure in HSE06": 4}, "mean": {"r²SCAN": 1.13, "LAK": 1.24, "HSE06": 1.1}, "standard_deviation": {"r²SCAN": 0.36, "LAK": 0.36, "HSE06": 0.37}, "least": {"r²SCAN": 0.45, "LAK": 0.54, "HSE06": 0.42}, "most": {"r²SCAN": 1.83, "LAK": 1.95, "HSE06": 1.83}, "mean_by_the_atom's_neighbours,_or_for_a_hydroxyl's_H_by_its_O's": {"In2 (6 values)": {"r²SCAN": 1.01, "LAK": 1.14, "HSE06": 0.98}, "In2Zn (7 values)": {"r²SCAN": 1.35, "LAK": 1.46, "HSE06": 1.32}, "In3 (6 values)": {"r²SCAN": 1.06, "LAK": 1.19, "HSE06": 1.04}, "InZn (3 values)": {"r²SCAN": 0.85, "LAK": 0.99, "HSE06": 0.83}, "InZn2 (9 values)": {"r²SCAN": 1.22, "LAK": 1.32, "HSE06": 1.18}}}, "the O 1s shift of the most changed O within 4 Å at charge −1, with the hole, in eV": {"values": 33, "how_many_of_those_are_of_a_form_that": {"is of a sort that usually isn't the lowest at this charge": 33, "lies over another that a wider search found at its site": 1, "relaxes to another structure in HSE06": 2, "leaves a lasting rearrangement of the film": 10, "is shallow in r²SCAN, and may ionise in a larger cell": 1}, "mean": {"r²SCAN": -0.32, "LAK": -0.33, "HSE06": -0.35}, "standard_deviation": {"r²SCAN": 0.37, "LAK": 0.38, "HSE06": 0.38}, "most": {"r²SCAN": 0.42, "HSE06": 0.42}, "mean_by_the_atom's_neighbours,_or_for_a_hydroxyl's_H_by_its_O's": {"In2Zn (4 values)": {"r²SCAN": -0.51, "LAK": -0.52, "HSE06": -0.54}, "In2Zn2 (4 values)": {"r²SCAN": -0.19, "LAK": -0.2, "HSE06": -0.21}, "In3 (6 values)": {"r²SCAN": -0.63, "LAK": -0.63, "HSE06": -0.64}, "In3Zn (10 values)": {"r²SCAN": -0.26, "LAK": -0.26, "HSE06": -0.28}, "In4 (4 values)": {"r²SCAN": -0.11, "LAK": -0.11, "HSE06": -0.11}, "InZn2 (3 values)": {"r²SCAN": -0.38, "LAK": -0.39, "HSE06": -0.42}}}, "the Zn 2p shift of a metal with a share of the trapped electrons at charge −1 (with two electrons trapped on metals), with the hole, in eV": {"values": 6, "how_many_of_those_are_of_a_form_that": {"is shallow in r²SCAN, and may ionise in a larger cell": 5, "leaves a lasting rearrangement of the film": 3, "is of a sort that in HSE06 is almost never as stable as charge +1, except in Ga-rich films with no In": 6, "relaxes to another structure in HSE06": 1, "lies over another that a wider search found at its site": 1}, "mean": {"r²SCAN": -0.07, "LAK": -0.15, "HSE06": -0.14}, "standard_deviation": {"r²SCAN": 0.24, "LAK": 0.28, "HSE06": 0.29}, "least": {"r²SCAN": -0.43, "LAK": -0.59, "HSE06": -0.62}, "most": {"r²SCAN": 0.31, "LAK": 0.26, "HSE06": 0.27}}, "the Zn 2p shift of the most changed metal within 4 Å at charge +1, with the hole, in eV": {"values": 14, "how_many_of_those_are_of_a_form_that": {"leaves a lasting rearrangement of the film": 4, "lies over another that a wider search found at its site": 1, "relaxes to another structure in HSE06": 2}, "mean": {"r²SCAN": 0.36, "LAK": 0.38, "HSE06": 0.38}, "standard_deviation": {"r²SCAN": 0.22, "LAK": 0.22, "HSE06": 0.23}, "least": {"r²SCAN": -0.06, "LAK": -0.04, "HSE06": -0.05}, "most": {"r²SCAN": 0.73, "LAK": 0.76, "HSE06": 0.78}, "mean_by_the_atom's_neighbours,_or_for_a_hydroxyl's_H_by_its_O's": {"4 O (9 values)": {"r²SCAN": 0.4, "HSE06": 0.43}, "5 O (4 values)": {"r²SCAN": 0.15, "LAK": 0.21, "HSE06": 0.17}}}, "the Zn 2p shift of the nearest metal to an H on metal at charge −1, with the hole, in eV": {"values": 16, "how_many_of_those_are_of_a_form_that": {"is of a sort that usually isn't the lowest at this charge": 16, "lies over another that a wider search found at its site": 1, "leaves a lasting rearrangement of the film": 4, "is shallow in r²SCAN, and may ionise in a larger cell": 1}, "mean": {"r²SCAN": 0.06, "LAK": 0.04, "HSE06": 0.04}, "standard_deviation": {"r²SCAN": 0.27, "LAK": 0.28, "HSE06": 0.28}, "least": {"r²SCAN": -0.39, "LAK": -0.43, "HSE06": -0.46}, "most": {"r²SCAN": 0.45, "LAK": 0.5}, "mean_by_the_atom's_neighbours,_or_for_a_hydroxyl's_H_by_its_O's": {"3 O and 1 H (11 values)": {"r²SCAN": 0.11, "LAK": 0.08, "HSE06": 0.1}, "4 O and 1 H (4 values)": {"r²SCAN": -0.01, "LAK": 0.0, "HSE06": -0.04}}}, "the change from the perfect film in the mean initial-state shift of the O other than a hydroxyl's within 4 Å of the defect at charge +1, in eV": {"values": 32, "how_many_of_those_are_of_a_form_that": {"leaves a lasting rearrangement of the film": 10, "lies over another that a wider search found at its site": 4, "relaxes to another structure in HSE06": 2}, "mean": {"r²SCAN": 0.06}, "standard_deviation": {"r²SCAN": 0.07}, "least": {"r²SCAN": -0.1}, "most": {"r²SCAN": 0.16}}, "the change from the perfect film in the mean initial-state shift of the O other than a hydroxyl's within 4 Å of the defect at charge −1 (with two electrons trapped on metals), in eV": {"values": 33, "how_many_of_those_are_of_a_form_that": {"leaves a lasting rearrangement of the film": 18, "is of a sort that in HSE06 is almost never as stable as charge +1, except in Ga-rich films with no In": 33, "is shallow in r²SCAN, and may ionise in a larger cell": 28, "lies over another that a wider search found at its site": 8, "relaxes to another structure in HSE06": 4}, "mean": {"r²SCAN": -0.02}, "standard_deviation": {"r²SCAN": 0.12}, "least": {"r²SCAN": -0.21}, "most": {"r²SCAN": 0.23}}, "the change from the perfect film in the mean initial-state shift of the O within 4 Å of the defect at charge −1, in eV": {"values": 33, "how_many_of_those_are_of_a_form_that": {"is of a sort that usually isn't the lowest at this charge": 33, "lies over another that a wider search found at its site": 1, "relaxes to another structure in HSE06": 2, "leaves a lasting rearrangement of the film": 10, "is shallow in r²SCAN, and may ionise in a larger cell": 1}, "mean": {"r²SCAN": -0.06}, "standard_deviation": {"r²SCAN": 0.08}, "least": {"r²SCAN": -0.19}, "most": {"r²SCAN": 0.16}}, "the change from the perfect film in the number of the cell's O other than a hydroxyl's with an initial-state shift of over +0.8 eV at charge +1": {"values": 32, "how_many_of_those_are_of_a_form_that": {"leaves a lasting rearrangement of the film": 10, "lies over another that a wider search found at its site": 4, "relaxes to another structure in HSE06": 2}, "mean": {"r²SCAN": 0.28}, "standard_deviation": {"r²SCAN": 0.63}, "least": {"r²SCAN": -1.0}, "most": {"r²SCAN": 2.0}}, "the change from the perfect film in the number of the cell's O other than a hydroxyl's with an initial-state shift of over +0.8 eV at charge −1 (with two electrons trapped on metals)": {"values": 33, "how_many_of_those_are_of_a_form_that": {"leaves a lasting rearrangement of the film": 18, "is of a sort that in HSE06 is almost never as stable as charge +1, except in Ga-rich films with no In": 33, "is shallow in r²SCAN, and may ionise in a larger cell": 28, "lies over another that a wider search found at its site": 8, "relaxes to another structure in HSE06": 4}, "mean": {"r²SCAN": 0.12}, "standard_deviation": {"r²SCAN": 0.74}, "least": {"r²SCAN": -1.0}, "most": {"r²SCAN": 2.0}}, "the change from the perfect film in the number of the cell's O with an initial-state shift of over +0.8 eV at charge −1": {"values": 33, "how_many_of_those_are_of_a_form_that": {"is of a sort that usually isn't the lowest at this charge": 33, "lies over another that a wider search found at its site": 1, "relaxes to another structure in HSE06": 2, "leaves a lasting rearrangement of the film": 10, "is shallow in r²SCAN, and may ionise in a larger cell": 1}, "mean": {"r²SCAN": 0.03}, "standard_deviation": {"r²SCAN": 0.59}, "least": {"r²SCAN": -1.0}, "most": {"r²SCAN": 2.0}}}